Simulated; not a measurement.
{"formula": "Ca2Fe2O5", "space_group": "Pnma", "property": "relaxed structure and ground state", "method": {"name": "B3LYP", "program": "dft", "in_general": "The crystal is relaxed with density functional theory in a plane-wave PAW code, using B3LYP, a hybrid functional that was fitted to molecules, with a fifth of exact exchange, with spin. DFT starts from a learned potential's guess (PET-MAD or PET-OMat) where that lies near the starting structure, and from the starting structure too where the guess goes far. A few collinear magnetic orders are tried wherever a moment survives, and the relaxation keeps the starting symmetry unless such an order lowers it. All this is at 0 K, for perfectly ordered crystals, without zero-point energy, spin–orbit coupling, a Hubbard U or long-range dispersion forces. Here r²SCAN relaxes each crystal first and searches its magnetic orders. B3LYP then relaxes it again on a coarser k-mesh, and its energy is corrected to the usual mesh by the change that r²SCAN shows between the two. In HSE06, where we tested it, that leaves an error of about 2 meV per atom in an insulator, and up to 20 in a metal. Where both functionals give a crystal no moments and a gap of over 0.15 eV, and r²SCAN shows that the coarser mesh displaces its structure, that is corrected in the same way."}, "structure": {"cell": {"a": 5.503, "b": 14.792, "c": 5.612}, "sites": [["Ca", "8d", 0.0339, 0.1095, 0.4796], ["Fe", "4a", 0, 0, 0], ["Fe", "4c", 0.0532, 0.25, 0.9369], ["O", "4c", 0.3958, 0.25, 0.869], ["O", "8d", 0.0309, 0.6415, 0.9221], ["O", "8d", 0.2221, 0.5183, 0.278]], "relaxed_in": "B3LYP", "starting_structure": "a measured one from the Crystallography Open Database", "before_relaxation": {"space_group": "Pnma", "cell": {"a": 5.425, "b": 14.784, "c": 5.593}, "sites": [["Ca", "8d", 0.0184, 0.1079, 0.4769], ["Fe", "4a", 0, 0, 0], ["Fe", "4c", 0.0538, 0.25, 0.9346], ["O", "4c", 0.4035, 0.25, 0.8797], ["O", "8d", 0.0267, 0.641, 0.9226], ["O", "8d", 0.2371, 0.5162, 0.2625]]}}, "values": {"volume_Å3_per_atom": 12.69, "density_g_per_cm3": 3.95, "formation_energy_eV_per_atom": -2.501, "band_gap_eV": 3.22, "least_direct_gap_eV": 3.29, "magnetic_order": "antiferromagnetic", "net_spin_moment_μB_per_formula_unit": 0.0, "largest_atomic_spin_moment_μB": 3.88}, "measured": ["Measured at 300 K: a = 5.425 Å, b = 14.784 Å and c = 5.593 Å (Kagomiya et al., Physical Chemistry Chemical Physics, 2017; COD 7229416). The relaxed volume is 1.8% larger. In the measured cell, the relaxed fractional coordinates put every atom within 0.13 Å of its measured place."], "notes_on_the_results": {"notes": ["Relaxed Ca₂Fe₂O₅: space group Pnma, 36 atoms in the primitive cell, 12.69 Å³ per atom, 3.95 g/cm³", "Neighbours: Ca has 7 O (6 at 2.33 to 2.54 and 1 at 2.93 Å) [1 more O at 3.16 Å]. Fe1 has 6 O (2 at 1.99, 2 at 2.00 and 2 at 2.15 Å) [FeO₆ octahedron, angles 87 to 93°]. Fe2 has 4 O (2 at 1.85 and 2 at 1.92 Å) [FeO₄ tetrahedron, angles 105 to 121°]. O1 has 2 Fe at 1.92 Å (128° apart) and 2 Ca at 2.37 Å. O2 has 2 Fe at 1.85 and 2.15 Å and 2 Ca at 2.33 and 2.46 Å. O3 has 2 Fe at 1.99 and 2.00 Å (160° apart) and 4 Ca (3 at 2.38 to 2.54 and 1 at 2.93 Å). The shortest Ca–Fe distance is 3.04 Å, Ca–Ca 3.27 Å and Fe–Fe 3.46 Å.", "Formation energy: −2.501 eV per atom, from fcc Ca (space group Fm-3m), ferromagnetic bcc Fe (space group Im-3m) and O₂ molecules.", "Magnetism: antiferromagnetic, with no net moment. Spins are opposed in all of the Fe2–Fe2 pairs at 3.46 Å and in all of the Fe1–Fe2 pairs at 3.73 Å. The spins form alternating (120) layers, 2.2 Å apart. The pairs that O bridges at over 140° are Fe–O–Fe at 3.93 Å (160°), all opposed. The moments within atomic spheres, whose radii are about 0.4 of each atom's shortest bond and so grow with it, are Fe1 ±3.88, Fe2 ±3.65, O2 ±0.13 μB. r²SCAN searched the magnetic orders from 33 collinear starts, and its best with opposed spins was then relaxed in B3LYP, as were parallel spins. In B3LYP it lies 240 meV per Fe below them. In r²SCAN itself, the best order with opposed spins lies 304 meV per Fe below parallel spins.", "r²SCAN had relaxed the crystal to 12.33 Å³ per atom.", "Band gap (B3LYP): 3.22 eV, indirect, from the zone-boundary point k = (0, 0, 0.5) to the zone-boundary point k = (0.5, 0, 0). The least direct gap is 3.29 eV, at the zone-boundary point k = (0, 0, 0.5). On this structure r²SCAN's gap is 1.40 eV, and its least direct gap is 1.45 eV. Here k is in the reciprocal axes of the conventional cell."]}, "run_times": {"this_calculation": ["The learned potential PET-OMat, first guess at the structure, which DFT may not use (36 atoms): 10 s on 4 vCPUs (AMD EPYC).", "r²SCAN single point, 4 runs (36 atoms): from 38 s (12 k-points, spin-polarised) to 89 s (18 k-points, spin-polarised) on 4 vCPUs, summing to 3.8 min.", "r²SCAN single point, 40 runs (spin-polarised): from 22 s to 3.3 min (both of those: 36 atoms, 50 k-points, light settings) on 16 vCPUs, summing to 56 min.", "r²SCAN relaxation, 3 runs (36 atoms, spin-polarised): from 2.6 min (24 k-points, 7 steps) to 11 min (100 k-points, 10 steps) on 16 vCPUs, summing to 18 min.", "B3LYP single point, 4 runs (36 atoms, 12 k-points, spin-polarised): 4.9 to 14 min each on 16 vCPUs, summing to 32 min.", "PBEsol+U single point, 3 runs (36 atoms, 9 k-points, spin-polarised): 17 to 28 s each on 4 vCPUs (AMD EPYC), summing to 66 s.", "PBEsol+U search for the lowest filling of the orbitals (36 atoms, 9 k-points, spin-polarised, light settings): 74 s on 4 vCPUs (AMD EPYC).", "B3LYP relaxation, 2 runs (36 atoms, 12 k-points, spin-polarised): 20 min (7 steps) and 20 min (8 steps) on 16 vCPUs (AMD EPYC).", "r²SCAN single point with band energies, 3 runs (36 atoms, 100 k-points, spin-polarised): from 54 s (bands at 15 k-points) to 2.7 min (bands at 25 k-points) on 16 vCPUs, summing to 5.7 min.", "B3LYP single point with band energies (36 atoms, 18 k-points, bands at 2 k-points, spin-polarised): 7.8 min on 16 vCPUs (AMD EPYC).", "Together these used 43 vCPU-hours."]}}